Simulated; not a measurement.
{"formula": "La8FeNi2", "space_group": "C2/m", "property": "magnetic moments under pressure", "method": {"name": "r²SCAN, from cells of slightly less and more volume with the shape and atoms relaxed, at 0 K", "program": "dft", "known_error": "In our tests of r²SCAN on three strongly magnetic metals, the net moment's fall with pressure was within 12% of the measured one in two of them, but three times too small in YFe₂, and in 29 crystals whose d ln m/d ln V was 1 or more, another meta-GGA found no magnetic order in half, and typically differed by a factor of two in the rest."}, "notes": ["The remaining notes are on the crystal's structure and ground state.", "r²SCAN puts the magnetic metals Cr, Fe and Co too low in energy beside many of their compounds, so one that has been made can seem unstable, most of all where that element is among its competing phases.", "r²SCAN can give a metal moments that are too large, or that the real one lacks, and can choose the wrong order."], "caution": "The crystal's structure or ground state is in some doubt; see the notes after the results.", "structure": {"cell": {"a": 13.091, "b": 7.335, "c": 7.28, "beta": 89.87}, "sites": [["La", "4i", 0.2019, 0, 0.8868], ["La", "4i", 0.2857, 0, 0.4051], ["La", "8j", 0.0373, 0.2535, 0.2525], ["Fe", "2a", 0, 0, 0], ["Ni", "4i", 0.0989, 0, 0.5568]], "relaxed_in": "r²SCAN", "starting_structure": "a calculated one from the Alexandria database"}, "values": {"log_moment_slope_with_log_volume": null, "hydrostatic_bulk_modulus_GPa": null}, "ground_state": {"method": "r²SCAN", "program": "dft", "energy_above_hull_meV_per_atom": 120, "magnetic_order": "antiferromagnetic"}, "notes_on_the_results": {"notes": ["Under pressure the cell has a strain that costs next to nothing, so no slope is given.", "The remaining notes are on the crystal's structure and ground state.", "Against the structure on which the magnetic orders were first compared, the lowest one's relaxation strains the crystal by up to 2.6% and shifts atoms by up to 0.08 Å."]}, "run_times": {"this_property": ["r²SCAN relaxation in a fixed cell, 6 runs (22 atoms, 128 k-points, spin-polarised): from 5.9 min (4 steps) to 20 min (5 steps) on 16 vCPUs, summing to 81 min."]}}